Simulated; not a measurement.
{"formula": "CsAlS3", "space_group": "Cc", "property": "relaxed structure and formation energy", "method": {"name": "r²SCAN+rVV10", "program": "dft"}, "notes": ["A learned potential took the relaxation's first steps, and DFT finished it. No distortion of lower symmetry was looked for, except any that an order of spins or orbitals brings, so the crystal may be unstable against one.", "The hull is built from a list of measured and predicted phases of these elements, in the same method. Most of those were relaxed by a learned potential and then loosely by DFT, which in a few left the potential's cell as it was.", "A label such as S1 counts that element's sites, in the structure's order.", "The formation energy is relative to bcc Cs, fcc Al and orthorhombic S₈.", "The gap in r²SCAN+rVV10 is typically 20 to 30% too narrow, by our tests."], "structure": {"cell": {"a": 7.617, "b": 12.603, "c": 6.337, "beta": 109.69}, "sites": [["Cs", "4a", 0, 0.1644, 0], ["Al", "4a", 0.0463, 0.4806, 0.6166], ["S", "4a", 0.2164, 0.4251, 0.9582], ["S", "4a", 0.2917, 0.0772, 0.6167], ["S", "4a", 0.4395, 0.1655, 0.9058]], "relaxed_in": "r²SCAN+rVV10", "before_relaxation": {"source": "a calculated one from the Alexandria database", "space_group": "Cc", "cell": {"a": 8.189, "b": 12.841, "c": 6.493, "beta": 112.78}, "sites": [["Cs", "4a", 0, 0.1624, 0], ["Al", "4a", 0.0327, 0.4798, 0.6025], ["S", "4a", 0.1964, 0.4301, 0.9545], ["S", "4a", 0.2898, 0.074, 0.5914], ["S", "4a", 0.4166, 0.1626, 0.8849]]}}, "values": {"formation_energy_eV_per_atom": -1.219, "energy_above_hull_meV_per_atom": 30, "cohesive_energy_eV_per_atom": 3.97, "band_gap_eV": 2.8, "gap_is_direct": false, "least_direct_gap_eV": 2.92, "density_g_per_cm3": 2.97, "volume_Å3_per_atom": 28.64, "magnetic_order": "none", "dimensions_of_bonding": 3, "is_polar": true, "nearest_neighbours_Å": {"S–S": 2.12, "Al–S": 2.23, "Cs–S": 3.5}, "neighbours": {"Cs": "12 S at 3.50 to 4.31 Å and 2 Al at 4.19 Å", "Al": "4 S (2 at 2.23, 1 at 2.26 and 1 at 2.29 Å) [AlS₄ tetrahedron]", "S1": "2 Al at 2.23 Å (92° apart) and 4 Cs (3 at 3.57 to 3.73 and 1 at 4.31 Å)", "S2": "1 S at 2.12 Å, 1 Al at 2.29 Å (S–S–Al 94°) and 4 Cs at 3.69 to 3.96 Å", "S3": "1 S at 2.12 Å, 1 Al at 2.26 Å (S–S–Al 94°) and 4 Cs (2 at 3.50 to 3.59 and 2 at 4.11 to 4.22 Å)"}, "shortest_distances_of_other_pairs_Å": {"Al–Al": 3.21}, "lowest_mixture_of_other_formulas": [{"formula": "CsAlS2", "space_group": "C2/c", "share_of_atoms": 0.8, "formation_energy_eV_per_atom": -1.562, "structure_is_by_analogy": true}, {"formula": "S", "share_of_atoms": 0.2}], "energy_above_that_mixture_meV_per_atom": 30}, "notes_on_the_results": {"notes": ["Through its 4 S, Al shares corners with 2 Al (Al–S–Al 92°). That count leaves out Cs.", "Another structure of this formula, one built by analogy with a form of CsGaS₃, in space group P2_1/c, lies 9 meV per atom below the crystal. That structure has a formation energy of −1.228 eV per atom and 27.9 Å³ per atom, and is listed with 20 atoms in its primitive cell. On its own mesh of k-points, that structure's gap is 2.9 eV in r²SCAN+rVV10.", "No moments survive from a start with parallel spins.", "The band gap is indirect, from Γ to a point near k = (0.15, 0, 0.29). The least direct gap lies at a point near k = (0.06, 0, 0.19). Here k is in the reciprocal axes of the conventional cell."], "on_the_method": {"known_error": "On compounds with a large volume per atom in our tests, it missed measured formation enthalpies by 0.06 eV per atom and volumes by 1.7% on average. Its competing phases and elements may have used any of our builds. Put on one zero, their energies agreed within 0.13 meV per atom in nine of ten, but about one magnetic run in fifty ended in another state."}}, "run_times": {"relaxation_and_ground_state": ["The learned potential PET-MAD, first guess at the structure, which DFT may not use (10 atoms): 14 s on 4 vCPUs (AMD EPYC).", "r²SCAN+rVV10 single point (10 atoms, 30 k-points, spin-polarised): 11 s on 4 vCPUs (AMD EPYC).", "r²SCAN+rVV10 single point (10 atoms, 150 k-points): 5 s on 16 vCPUs (AMD EPYC).", "r²SCAN+rVV10 relaxation (10 atoms, 30 k-points, 7 steps): 7 s on 16 vCPUs (Intel Xeon).", "r²SCAN+rVV10 single point with band energies (10 atoms, 30 k-points, bands at 65 k-points): 7 s on 16 vCPUs (Intel Xeon).", "r²SCAN+rVV10 single point with band energies (10 atoms, 30 k-points, bands at 34 k-points): 8 s on 4 vCPUs (AMD EPYC).", "Together these used 7.3 vCPU-minutes."]}}